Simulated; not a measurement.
{"material": "P-3m1 SiTe₂(0001) on Pm-3m ScPd₃(111)", "family": "joints between two conductors", "design": {"substrate": "ScPd3", "film": "SiTe2", "fit": 1}, "method": "One abrupt interface between two stoichiometric slabs in vacuum, at 0 K, with the film strained to the substrate. Indices are on the axes of each space group's standard setting. Each crystal was relaxed beforehand in r²SCAN+rVV10 in VASP. The learned potential PET-MAD ranked its faces and endings, and with D3 chose the arrangement, and but for magnetic metals and some other magnets set the film's thinning and inner displacements and each slab's far face, which DFT holds as they are. r²SCAN+rVV10 in our DFT code (PAW, 480 eV, dipole correction) relaxed up to 6 Å on each side of the interface, and the same atoms of each slab alone, for up to three pairs of endings. The values are those of the pair with the highest work of separation less the cost of its two cuts, which is the potential's less what the bare slabs gain in DFT.", "check_against_measurements": {"summary": "The works were compared with published values for 30 pairs. The 6 pairs of solid elements, whose values rest on estimated surface energies, were 0.27 J/m² off (root mean square), but the 24 of a metal on a carbide, nitride or boride, mostly measured as liquid drops and then raised by 28% (the median by which the solid metals' calculated surface energies exceed their liquids' measured surface tensions), were 1.3 J/m² too high on average, and their differences hardly beat predicting none (1.15 against 1.26 J/m²). The work functions of 41 faces, nearly all of elements, were 0.31 eV off, and 0.11 eV too low on average. Works between other compounds, and the distance, are unchecked. About a fifth of the library was added after this comparison: most of its magnets, ordered alloys and semimetals, every crystal of over 24 atoms, and those with Pr, Nd or a noble gas.", "properties": {"work of separation": {"bar": "missed, with an error in a change of 1.18 J/m², against a bar of 0.45 and 1.44 for predicting no change", "least_change_taken_as_resolved": "1.45 J/m²"}, "contact potential": {"bar": "missed, with an error in a change of 0.41 eV, against a bar of 0.30 and 0.82 for predicting no change", "least_change_taken_as_resolved": "0.45 eV"}}}, "warnings": ["Nothing tests how far the two crystals would react in time, or whether this interface could be grown. Other faces, endings or oxygen contents can give very different values."], "substrate": {"formula": "ScPd3", "space_group": "Pm-3m", "lattice_lengths_A": [3.966, 3.966, 3.966], "face": "(111)", "cells_in_the_ending": 1, "outer_planes_before_relaxing": "ScPd₃, ScPd₃ at 2.3 Å", "on_the_relaxed_bare_face": "each element's outermost atom lies at a depth of 0.0 Å for Pd and 0.1 Å for Sc", "bare_work_function_eV": 4.51}, "film": {"formula": "SiTe2", "space_group": "P-3m1", "lattice_lengths_A": [3.786, 3.786, 6.783], "face": "(0001)", "cells_in_the_ending": 1, "outer_planes_before_relaxing": "Te, Si at 1.6 Å", "on_the_relaxed_bare_face": "each element's outermost atom lies at a depth of 0.0 Å for Te and 1.6 Å for Si", "note": "The lattice lengths are the unstrained crystal's, and the bare levels the strained film's.", "bare_work_function_eV": 4.91}, "fit": "9 cells of SiTe₂(0001) on 4 of ScPd₃(111), with [2-1-10] along [10-1], in 109.0 Å² and 150 atoms; the film is strained by −1.2% and −1.2% in the plane and +1.5% along its normal", "values": {"work_of_separation_J_per_m2": 1.94, "shortest_distance_across_A": 2.56, "contact_potential_eV": 0.39}, "standard_errors": {}, "definitions": {"work_of_separation_J_per_m2": "The energy to part the interface into two relaxed slabs, with the film still strained.", "shortest_distance_across_A": "The shortest distance between an atom of the substrate and one of the film.", "contact_potential_eV": "The film's work function less the substrate's, on the bare faces that join."}, "search": ["the learned potential PET-MAD, with D3's dispersion, relaxed 32 placings, and has a work of separation of 1.88 J/m² for this one", "ScPd₃ ends, before relaxing and in one cell of its face, in ScPd₃, ScPd₃ at 2.3 Å", "SiTe₂ ends, before relaxing and in one cell of its face, in Te, Si at 1.6 Å"], "other_endings": [], "bonding": "shortest distance across 2.56 Å (Te–Pd, the film's atom first); contacts within 1.17 times their covalent radii and 0.7 Å of both atoms' shortest: Te–Pd 13.8 per nm² at 2.56–2.89 Å, Te–Sc 5.5 per nm² at 2.85–3.28 Å", "structure": {"cell_A": [[11.217, 0.0, 0.0], [-5.608, 9.714, 0.0], [0.0, 0.0, 38.4]], "symbols": "Sc Pd Pd Pd Sc Pd Pd Pd Sc Pd Pd Pd Sc Pd Pd Pd Sc Pd Pd Pd Sc Pd Pd Pd Sc Pd Pd Pd Sc Pd Pd Pd Sc Pd Pd Pd Sc Pd Pd Pd Sc Pd Pd Pd Sc Pd Pd Pd Sc Pd Pd Pd Sc Pd Pd Pd Sc Pd Pd Pd Sc Pd Pd Pd Sc Pd Pd Pd Sc Pd Pd Pd Sc Pd Pd Pd Sc Pd Pd Pd Sc Pd Pd Pd Sc Pd Pd Pd Sc Pd Pd Pd Sc Pd Pd Pd Te Si Te Te Si Te Te Si Te Te Si Te Te Si Te Te Si Te Te Si Te Te Si Te Te Si Te Te Si Te Te Si Te Te Si Te Te Si Te Te Si Te Te Si Te Te Si Te Te Si Te Te Si Te", "substrate_atoms": 96, "positions_from_the_learned_potential_A": [[2.8, 1.62, 7.43], [-1.39, 4.04, 7.36], [-0.0, 1.64, 7.36], [1.38, 4.04, 7.36], [-0.01, 3.24, 9.59], [4.21, 0.81, 9.62], [2.8, 3.24, 9.62], [1.4, 0.81, 9.62], [5.61, -0.0, 11.9], [1.4, 2.43, 11.9], [2.8, -0.0, 11.9], [-1.4, 2.43, 11.9], [2.8, 1.62, 14.19], [-1.4, 4.05, 14.19], [-0.0, 1.62, 14.19], [1.4, 4.05, 14.19], [0.02, 3.23, 16.52], [4.19, 0.82, 16.54], [2.8, 3.22, 16.55], [1.42, 0.82, 16.54], [5.55, 9.68, 18.6], [1.4, 2.43, 18.97], [0.01, 4.88, 18.75], [4.21, 2.43, 18.99], [-0.0, 6.48, 7.43], [-4.19, 8.9, 7.36], [-2.81, 6.5, 7.36], [-1.43, 8.9, 7.36], [-2.81, 8.1, 9.59], [1.4, 5.67, 9.62], [-0.0, 8.1, 9.62], [-1.41, 5.67, 9.62], [2.8, 4.86, 11.9], [-1.4, 7.29, 11.9], [0.0, 4.86, 11.9], [-4.21, 7.29, 11.9], [0.0, 6.48, 14.19], [-4.21, 8.9, 14.19], [-2.8, 6.48, 14.19], [-1.4, 8.9, 14.19], [-2.8, 8.11, 16.52], [1.39, 5.65, 16.43], [-0.02, 8.09, 16.43], [-1.41, 5.66, 16.46], [8.41, 4.85, 18.71], [-1.37, 7.28, 18.75], [2.8, 0.0, 18.97], [1.4, 7.28, 18.64], [8.41, 1.62, 7.43], [4.22, 4.04, 7.36], [5.61, 1.64, 7.36], [6.99, 4.04, 7.36], [5.6, 3.24, 9.59], [9.81, 0.81, 9.62], [8.41, 3.24, 9.62], [7.01, 0.81, 9.62], [11.22, -0.0, 11.9], [7.01, 2.43, 11.9], [2.8, 9.71, 11.9], [4.21, 2.43, 11.9], [8.41, 1.62, 14.19], [4.21, 4.05, 14.19], [5.61, 1.62, 14.19], [7.01, 4.05, 14.19], [5.59, 3.23, 16.52], [9.82, 0.83, 16.43], [8.41, 3.24, 16.46], [7.0, 0.83, 16.43], [0.06, 9.68, 18.6], [7.03, 2.4, 18.74], [5.59, 4.89, 18.75], [9.8, 2.4, 18.74], [5.61, 6.48, 7.43], [1.42, 8.9, 7.36], [2.8, 6.5, 7.36], [4.18, 8.9, 7.36], [2.8, 8.1, 9.59], [7.01, 5.67, 9.62], [5.6, 8.1, 9.62], [4.2, 5.67, 9.62], [8.41, 4.86, 11.9], [4.21, 7.29, 11.9], [5.61, 4.86, 11.9], [1.4, 7.29, 11.9], [5.61, 6.48, 14.19], [1.4, 8.9, 14.19], [2.8, 6.48, 14.19], [4.21, 8.9, 14.19], [2.8, 8.09, 16.39], [7.02, 5.66, 16.46], [5.63, 8.09, 16.43], [4.22, 5.65, 16.43], [2.81, 4.93, 18.61], [4.21, 7.29, 18.64], [8.41, 0.0, 18.64], [6.98, 7.28, 18.74], [-2.8, 9.15, 31.04], [2.81, 1.59, 29.41], [4.67, 0.51, 27.77], [-2.81, 9.13, 24.44], [2.8, 1.6, 22.98], [4.62, 0.55, 21.16], [0.94, 9.15, 31.04], [6.54, 1.59, 29.41], [8.41, 0.51, 27.77], [0.93, 9.15, 24.41], [6.51, 1.58, 22.87], [8.4, 0.52, 21.16], [4.68, 9.15, 31.04], [10.28, 1.59, 29.41], [0.93, 0.51, 27.77], [4.66, 9.15, 24.42], [10.29, 1.58, 22.87], [0.98, 0.55, 21.16], [-0.93, 5.91, 31.04], [-0.93, 8.07, 29.41], [0.93, 6.99, 27.77], [-0.97, 5.9, 24.34], [-0.94, 8.1, 22.87], [0.93, 6.99, 21.15], [2.81, 5.91, 31.04], [2.81, 8.07, 29.41], [4.67, 6.99, 27.77], [2.8, 5.92, 24.42], [2.8, 8.08, 22.81], [4.67, 6.99, 21.15], [6.55, 5.91, 31.04], [6.54, 8.07, 29.41], [-2.81, 6.99, 27.77], [6.56, 5.9, 24.35], [6.52, 8.11, 22.87], [-2.81, 7.04, 20.99], [0.94, 2.67, 31.04], [0.94, 4.83, 29.41], [2.8, 3.75, 27.77], [0.91, 2.69, 24.44], [0.96, 4.83, 22.87], [2.8, 3.7, 21.15], [4.68, 2.67, 31.04], [4.68, 4.83, 29.41], [6.54, 3.75, 27.77], [4.69, 2.69, 24.45], [4.64, 4.83, 22.87], [6.5, 3.73, 20.98], [8.41, 2.67, 31.04], [8.41, 4.83, 29.41], [-0.94, 3.75, 27.77], [8.41, 2.7, 24.35], [8.4, 4.83, 22.73], [-0.9, 3.73, 20.99]], "relaxed_positions_A": [[2.8, 1.62, 7.43], [-1.39, 4.04, 7.36], [-0.0, 1.64, 7.36], [1.38, 4.04, 7.36], [-0.01, 3.24, 9.59], [4.21, 0.81, 9.62], [2.8, 3.24, 9.62], [1.4, 0.81, 9.62], [5.61, 0.0, 11.9], [1.4, 2.43, 11.9], [2.8, 0.0, 11.9], [-1.4, 2.43, 11.9], [2.8, 1.62, 14.19], [-1.4, 4.05, 14.19], [0.0, 1.62, 14.19], [1.4, 4.05, 14.19], [0.02, 3.23, 16.49], [4.18, 0.82, 16.55], [2.8, 3.21, 16.56], [1.42, 0.82, 16.56], [5.55, 9.68, 18.57], [1.41, 2.42, 19.01], [0.0, 4.87, 18.77], [4.21, 2.42, 19.0], [-0.0, 6.48, 7.43], [-4.19, 8.9, 7.36], [-2.81, 6.5, 7.36], [-1.43, 8.9, 7.36], [-2.81, 8.1, 9.59], [1.4, 5.67, 9.62], [-0.0, 8.1, 9.62], [-1.41, 5.67, 9.62], [2.8, 4.86, 11.9], [-1.4, 7.29, 11.9], [0.0, 4.86, 11.9], [-4.21, 7.29, 11.9], [0.0, 6.48, 14.19], [-4.21, 8.9, 14.19], [-2.8, 6.48, 14.19], [-1.4, 8.9, 14.19], [-2.8, 8.11, 16.49], [1.39, 5.65, 16.44], [-0.02, 8.09, 16.44], [-1.4, 5.67, 16.48], [8.41, 4.86, 18.63], [-1.38, 7.28, 18.76], [2.81, 0.0, 18.99], [1.39, 7.27, 18.67], [8.41, 1.62, 7.43], [4.22, 4.04, 7.36], [5.61, 1.64, 7.36], [6.99, 4.04, 7.36], [5.6, 3.24, 9.59], [9.81, 0.81, 9.62], [8.41, 3.24, 9.62], [7.01, 0.81, 9.62], [11.22, 0.0, 11.9], [7.01, 2.43, 11.9], [2.8, 9.71, 11.9], [4.21, 2.43, 11.9], [8.41, 1.62, 14.19], [4.21, 4.05, 14.19], [5.61, 1.62, 14.19], [7.01, 4.05, 14.19], [5.6, 3.23, 16.49], [9.82, 0.83, 16.44], [8.41, 3.23, 16.48], [7.01, 0.83, 16.44], [0.06, 9.68, 18.57], [7.02, 2.41, 18.76], [5.6, 4.87, 18.77], [9.8, 2.42, 18.76], [5.61, 6.48, 7.43], [1.42, 8.9, 7.36], [2.8, 6.5, 7.36], [4.18, 8.9, 7.36], [2.8, 8.1, 9.59], [7.01, 5.67, 9.62], [5.6, 8.1, 9.62], [4.2, 5.67, 9.62], [8.41, 4.86, 11.9], [4.21, 7.29, 11.9], [5.61, 4.86, 11.9], [1.4, 7.29, 11.9], [5.61, 6.48, 14.19], [1.4, 8.9, 14.19], [2.8, 6.48, 14.19], [4.21, 8.9, 14.19], [2.81, 8.09, 16.39], [7.01, 5.67, 16.48], [5.63, 8.09, 16.44], [4.22, 5.65, 16.44], [2.8, 4.92, 18.58], [4.22, 7.28, 18.67], [8.41, 0.02, 18.67], [6.99, 7.28, 18.76], [-2.85, 9.18, 31.18], [2.76, 1.62, 29.55], [4.63, 0.54, 27.91], [-2.81, 9.12, 24.43], [2.8, 1.6, 22.99], [4.62, 0.55, 21.16], [0.89, 9.18, 31.18], [6.5, 1.62, 29.55], [8.37, 0.54, 27.91], [0.92, 9.16, 24.38], [6.53, 1.6, 22.84], [8.41, 0.53, 21.18], [4.63, 9.18, 31.18], [10.24, 1.62, 29.55], [0.89, 0.54, 27.91], [4.66, 9.15, 24.38], [10.28, 1.6, 22.84], [0.98, 0.54, 21.16], [-0.98, 5.94, 31.18], [-0.98, 8.1, 29.55], [0.89, 7.02, 27.91], [-0.98, 5.9, 24.34], [-0.94, 8.08, 22.83], [0.92, 6.98, 21.18], [2.76, 5.94, 31.18], [2.76, 8.1, 29.55], [4.63, 7.02, 27.91], [2.8, 5.93, 24.38], [2.79, 8.08, 22.76], [4.67, 7.0, 21.18], [6.5, 5.94, 31.18], [6.5, 8.1, 29.55], [-2.85, 7.02, 27.91], [6.57, 5.9, 24.35], [6.54, 8.08, 22.85], [-2.81, 7.06, 21.03], [0.89, 2.7, 31.18], [0.89, 4.86, 29.55], [2.76, 3.78, 27.91], [0.89, 2.7, 24.43], [0.93, 4.84, 22.84], [2.8, 3.71, 21.16], [4.63, 2.7, 31.18], [4.63, 4.86, 29.55], [6.5, 3.78, 27.91], [4.7, 2.7, 24.43], [4.67, 4.84, 22.85], [6.48, 3.73, 21.03], [8.37, 2.7, 31.18], [8.37, 4.86, 29.55], [-0.98, 3.78, 27.91], [8.4, 2.72, 24.34], [8.4, 4.84, 22.68], [-0.88, 3.73, 21.03]], "largest_force_eV_per_A": 0.02}, "run_times": ["structure search with the learned potential PET-MAD and D3 (150 atoms): 221 s on 16 vCPUs (AMD EPYC).", "r²SCAN+rVV10 relaxation of a slab in our DFT code, 3 runs (54 to 150 atoms): 45 to 425 s each on 16 vCPUs (AMD EPYC, Intel Xeon).", "r²SCAN+rVV10 single point of a slab in our DFT code, 3 runs (54 to 150 atoms): 145 to 696 s each on 16 vCPUs (Intel Xeon)."]}